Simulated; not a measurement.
{"formula": "ZrCoIn5", "space_group": "P4/mmm", "property": "plasma frequency and Fermi velocity", "method": {"name": "r²SCAN", "program": "The DFT code and BoltzTraP2 26.3.1", "known_error": "In our tests on 28 metals, its plasma frequencies missed the measured ones by 13% in the median and were mostly too high, most of all in the magnets Fe and FeSn, at 1.7 and 2.6 times the measured."}, "notes": ["BoltzTraP2 interpolated the bands from 354 irreducible k-points. The sums over the Fermi surface are at 300 K, without spin–orbit coupling. The plasma frequency is Drude's, unscreened. All electrons are taken to have one mean free path λ, which isn't calculated. Correlations that make electrons heavier are left out.", "The remaining notes are on the crystal's structure and ground state.", "r²SCAN puts the magnetic metals Cr, Fe and Co too low in energy beside many of their compounds, so one that has been made can seem unstable, most of all where that element is among its competing phases."], "structure": {"cell": {"a": 4.463, "c": 7.311}, "sites": [["Zr", "1a", 0, 0, 0], ["Co", "1b", 0, 0, 0.5], ["In", "1c", 0.5, 0.5, 0], ["In", "4i", 0, 0.5, 0.3024]], "relaxed_in": "r²SCAN", "starting_structure": "a calculated one from the Open Quantum Materials Database"}, "values": {"plasma_frequency_eV": 4.38, "rms_fermi_velocity_1e5_m_per_s": 6.2, "resistivity_times_mean_free_path_1e-16_ohm_m2": 17.1, "lowest_plasma_frequency_eV": 3.21, "highest_plasma_frequency_eV": 4.87, "resistivity_times_mean_free_path_along_best_axis_1e-16_ohm_m2": 14.4, "resistivity_times_mean_free_path_along_worst_axis_1e-16_ohm_m2": 27.5}, "ground_state": {"method": "r²SCAN", "program": "dft", "energy_above_hull_meV_per_atom": 42, "magnetic_order": "none"}, "notes_on_the_results": {"notes": ["The plasma frequency is 4.87 eV in the ab plane and 3.21 along c, with a root mean square of 4.38. On their own k-mesh, these sums have 0.40 states per eV and atom at the Fermi level.", "The resistivity times λ is 14.4 × 10⁻¹⁶ Ω m² in the ab plane and 27.5 along c, with a harmonic mean of 17.1."]}, "run_times": {"this_property": ["r²SCAN single point with band energies, 2 runs (7 atoms, 294 k-points): 12 s (bands at 65 k-points) and 14 s (bands at 147 k-points) on 4 vCPUs (AMD EPYC).", "r²SCAN single point with band energies, 3 runs (7 atoms, 294 k-points): from 8 s to 9 s (both of those: bands at 320 k-points) on 16 vCPUs (AMD EPYC), summing to 26 s.", "BoltzTraP2, band interpolation and Boltzmann transport, 3 runs (7 atoms, 5 bands): from 5 s (65 irreducible k-points) to 7 s (354 irreducible k-points) on 4 vCPUs (AMD EPYC), summing to 18 s.", "Together these used 9.9 vCPU-minutes."]}}